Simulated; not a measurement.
{"step": "CH3CH2OH* → CH3CHOH* + H*", "covered_by": "(EtCp)*, 3 in the cell, or 1.9 a nm²", "abbreviations": {"EtCp": "ethylcyclopentadienyl, C7H9"}, "face": "Ru(0001)", "about": "Part of a network of reactions for the thermal atomic layer deposition of Ru on itself. The slab was cut from the crystal at rev-vdW-DF2's lattice (a = 2.711, c = 4.276 Å), and is 6.4 Å thick, with its lowest 50% of atoms held. In rev-vdW-DF2's tests of this slab with Cl, CO and an adatom, a finer k-mesh than the energies' moved an energy of adsorption by up to 0.01 eV (0.5%), a wider cell (where the site was the same) by 0.01 eV (0.6%), and more held layers by 0.07 eV (3.3%), where the percentages are of those energies' mean size.", "method": "Plane-wave PAW DFT in our DFT code. rev-vdW-DF2 made the structures and vibrations, from starts that learned potentials proposed, and r²SCAN+rVV10, optB88-vdW and RPBE are single points on those structures. optB88-vdW is close kin to rev-vdW-DF2, so their agreement shows little. RPBE has no dispersion, so it binds large fragments too weakly, to the slab and to each other. A star marks what is adsorbed. Energies are electronic, with no zero-point energy unless they say so. PET-MAD ran with D3 dispersion. The slab is Ru100, with its lowest 50 atoms held, in a cell of 1.59 nm² by 25 Å, with a dipole correction. Its k-mesh is 2×2 shifted for structures and 3×3 shifted for energies, which are extrapolated from a Gaussian smearing of 0.2 eV. Each energy had a search for lower electronic states. rev-vdW-DF2's also tested for a magnet, and the other methods have spin only where it found one. In a bond or a structure the slab's atoms are marked (s) and the layer's (l), and z is from the slab's highest atom under the layer alone. Atoms count as bonded within 1.22 times the sum of their covalent radii plus 0.1 Å, and hollows of different stacking aren't told apart. Wavenumbers are with the slab held still, so by the reduced mass the stretch of a bond to one of its atoms is too low, by up to about half where that atom is much the lighter. The layer is held still too, so the stretch of a heavy atom's bond to one of its light atoms can be several times too low. The layer's copies are spectators, and whatever the equation names is added to them. Every structure has that same count, which stay whole on the slab but are arranged anew, and its energy is taken against the layer alone, as its own search arranged it, which needn't be the lowest way. What is added can squeeze the spectators into the rest of a small cell, which can cost more than on a wide face at this coverage. Only a metal atom that is added, bare or in a complex, may bond to spectators, and not if one of its ligands is their like. Any other bond to one counts as another species, and so as another step. Whether such a layer would form, or last at a process's temperature, isn't tested here. Each reactant and product is at its lowest found, in a cell of its own with the whole layer.", "the_layer_alone_in_rev-vdW-DF2": {"copies_by_their_bonds": {"C to 1 Ru (×4); C to 2 Ru": 2, "C to 1 Ru (×5)": 1}}, "search": "The learned potential PET-MAD began 18 scans and 40 guesses with the bonds half made, tried tops in 112 further arrangements of the spectators, and refined the lowest. DFT tried 3 of its lowest paths, and a lower one may exist. Moves between sites, of the spectators too, are taken to be faster than the step.", "known_errors": ["Against 15 barriers of small molecules on Ru, Rh, Ir and NiAl, derived from measurements (three are those of functionals that match molecular beams, one of them RPBE), the mean absolute error was 0.41 eV (46% of the mean size) in rev-vdW-DF2, 0.50 (55%) in r²SCAN+rVV10, 0.35 (39%) in optB88-vdW and 0.16 (18%) in RPBE. On average rev-vdW-DF2 put the 7 from the gas 0.56 eV (77%) too low, the 5 splittings on the surface 0.29 eV (31%) too low and the 3 recombinations 0.28 eV (22%) too high. In rev-vdW-DF2, 29 differences between them of over 0.2 eV (0.87 on average) were 58% off, and 86% had the right sign. So rev-vdW-DF2 missed our pass mark (0.2 eV and 25%, with differences under 50% off and 85% right in sign). RPBE met it. Trends between faces are barely tested. No measured case had a halogen, a precursor or a large ligand, or was on Mo or a silicide.", "That check is of clean faces. Among spectators only two values were checked, water's binding among O on Ru and CO's barrier to burning among O on Rh (with 0.44 of a layer, against the measured 0.5), and the mean absolute error was 0.18 eV (20% of the mean size) in rev-vdW-DF2, 0.33 (37%) in r²SCAN+rVV10, 0.18 (21%) in optB88-vdW and 0.27 (30%) in RPBE. These are too few for a pass.", "A lower arrangement may exist. A fragment that is no step's reactant has seldom had such a start.", "Of 161 random states and tops on covered faces, a search twice as long from another seed found one lower by over 0.1 eV for 29 (18%), by 1.12 eV at most, and only a higher one for 25. It found one for 1 of the 2 that had none.", "In 14 random cases with no spin in the narrower cells, VASP's r²SCAN+rVV10 gave the saddles' heights over their two ends within 0.008 eV of this program's on average (1.0% of their mean size), and 0.04 eV at worst."], "outcome": "The top is a saddle that was converged on DFT's forces, with a negative curvature along its mode. DFT relaxations from its two sides gave the structures before and after it. Those could stop at 0.05 eV/Å, so either may be a shelf and no true minimum.", "top_above_the_reactants_eV": {"covered": {"rev-vdW-DF2": 0.99, "r²SCAN+rVV10": 1.01, "optB88-vdW": 1.07, "RPBE": 1.18, "range": "0.19 eV, 18% of their mean size (0.08 eV without RPBE)"}, "clean": {"rev-vdW-DF2": 0.63, "r²SCAN+rVV10": 0.63, "optB88-vdW": 0.75, "RPBE": 0.83}}, "top_above_the_free_molecule_eV": {"covered": {"rev-vdW-DF2": 0.33, "r²SCAN+rVV10": 0.17, "optB88-vdW": 0.32, "RPBE": 1.77, "range": "1.60 eV, 247% of their mean size (0.16 eV without RPBE)", "signs": "agree"}, "clean": {"rev-vdW-DF2": -0.2, "r²SCAN+rVV10": -0.39, "optB88-vdW": -0.12, "RPBE": 0.8}}, "top_above_the_products_eV": {"covered": {"rev-vdW-DF2": 1.2, "r²SCAN+rVV10": 1.26, "optB88-vdW": 1.16, "RPBE": 1.44, "range": "0.28 eV, 22% of their mean size (0.10 eV without RPBE)"}, "clean": {"rev-vdW-DF2": 0.86, "r²SCAN+rVV10": 0.94, "optB88-vdW": 0.82, "RPBE": 0.73}}, "reaction_energy_eV": {"covered": {"rev-vdW-DF2": -0.22, "r²SCAN+rVV10": -0.25, "optB88-vdW": -0.09, "RPBE": -0.26, "range": "0.17 eV, 83% of their mean size (0.16 eV without RPBE)", "signs": "agree"}, "clean": {"rev-vdW-DF2": -0.22, "r²SCAN+rVV10": -0.31, "optB88-vdW": -0.07, "RPBE": 0.09}}, "rise_of_the_top_from_the_clean_face_eV": {"rev-vdW-DF2": 0.53, "r²SCAN+rVV10": 0.56, "optB88-vdW": 0.45, "RPBE": 0.97, "range": "0.52 eV, 83% of their mean size (0.11 eV without RPBE)", "signs": "agree"}, "rates": {"about": "By transition-state theory, at kT/h over the highest in free energy of the top and the two sides, with no tunnelling, diffusion or count of equivalent paths. Where two fragments meet, a constant is per site, and is to be multiplied by both coverages. The adsorbate's atoms vibrate harmonically on a rigid slab, with imaginary modes and those under 50 cm⁻¹ raised to that, which understates the entropy of what is loosely bound. They leave out the layer's own vibrations and the entropy of its arrangements.", "°C": [200, 300, 400], "forward": {"rev-vdW-DF2_zero_point_change_to_the_top_eV": -0.18, "rev-vdW-DF2_prefactor_over_the_top_at_300_°C_per_s": "3.4e+12", "log10_rate_constant_per_s": {"rev-vdW-DF2": [3.8, 5.4, 6.5], "r²SCAN+rVV10": [3.6, 5.2, 6.3], "optB88-vdW": [2.9, 4.7, 5.9], "RPBE": [1.8, 3.7, 5.1], "range": [2.0, 1.7, 1.4], "range_without_RPBE": [0.9, 0.7, 0.6]}}, "backward": {"rev-vdW-DF2_zero_point_change_to_the_top_eV": -0.01, "rev-vdW-DF2_prefactor_over_the_top_at_300_°C_per_s": "2.4e+13", "log10_rate_constant_per_s": {"rev-vdW-DF2": [0.5, 2.8, 4.5], "r²SCAN+rVV10": [-0.1, 2.4, 4.0], "optB88-vdW": [1.0, 3.2, 4.8], "RPBE": [-2.0, 0.8, 2.7], "range": [3.0, 2.4, 2.1], "range_without_RPBE": [1.1, 0.8, 0.8]}}, "from_the_gas": {"about": "Of an ideal gas that is trapped at every collision, and then either leaves or takes this step, on 15 sites a nm². It assumes a free way to where the path begins, which may be a ready hole in the layer, so the real chance may be orders of magnitude lower.", "collisions_per_site_and_s_at_10_Pa": [12000.0, 11000.0, 10000.0], "log10_chance_per_collision_if_the_way_in_is_free": {"rev-vdW-DF2": [-6.5, -6.0, -5.6], "r²SCAN+rVV10": [-4.8, -4.6, -4.4], "optB88-vdW": [-6.4, -5.9, -5.5], "RPBE": [-21.8, -18.7, -16.4], "range": [17.0, 14.1, 12.0], "range_without_RPBE": [1.7, 1.4, 1.2]}}}, "in_rev-vdW-DF2": {"apart": {"CH3CH2OH*": "no bond to the slab", "CH3CHOH*": "C to 2 Ru; H to 1 Ru; O to 1 Ru", "H*": "H to 3 Ru"}, "along_the_path": {"before": {"eV_against_the_top_on_the_structures_mesh": -0.93, "parting_C5–H6_Å": 1.11, "bonded": "O to 1 Ru"}, "top": {"eV_against_the_top_on_the_structures_mesh": 0.0, "parting_C5–H6_Å": 1.49, "bonded": "C to 1 Ru; H to 1 Ru; O to 1 Ru"}, "after": {"eV_against_the_top_on_the_structures_mesh": -0.78, "parting_C5–H6_Å": 2.43, "bonded": "C to 1 Ru; H to 3 Ru; O to 1 Ru"}}, "at_the_top": {"bonds_to_the_slab_Å": {"C5–Ru(s)": [2.4], "H6–Ru(s)": [1.68], "O8–Ru(s)": [2.33]}, "own_bonds_Å": {"C1–H2": 1.1, "C1–H3": 1.11, "C1–H4": 1.11, "C1–C5": 1.51, "C5–H7": 1.11, "C5–O8": 1.45, "O8–H9": 1.0}, "bader_charge_e": -0.18, "bader_charges_e": {"C1": 0.04, "H2": 0.01, "H3": -0.0, "H4": 0.0, "C5": 0.31, "H6": -0.03, "H7": 0.01, "O8": -1.04, "H9": 0.53}, "work_function_eV": {"the_layer_alone": 3.76, "with_it": 3.52}, "wavenumbers_cm-1": "947i 85 111 124 173 202 273 371 424 484 536 808 976 1009 1023 1170 1232 1322 1342 1397 1411 1861 2858 2867 2921 3018 3215", "to_the_nearest_spectators_Å": ["H2–H(l) 2.11", "H2–H(l) 2.55", "H7–H(l) 2.68"], "structure_Å": "C1 0.00 0.00 2.90; H2 -1.08 0.14 3.00; H3 0.46 0.04 3.90; H4 0.41 0.83 2.29; C5 0.27 -1.34 2.26; H6 -0.48 -2.21 1.32; H7 -0.07 -2.12 2.97; O8 1.71 -1.50 2.13; H9 1.90 -2.47 1.97; Ru(s) -0.45 -1.21 -0.02; Ru(s) 2.22 -1.21 -0.12; H(l) -1.95 1.89 2.19; H(l) -3.10 -1.11 3.91; H(l) -0.32 -4.74 2.49"}}, "notes": ["CH3CH2OH* is bound differently on the clean face (O to 1 Ru), so the two faces' values are of unlike states.", "Some of the clean face's values are from a cell of another width.", "In RPBE the reactant lies above the free molecule at this structure, so barriers and rates from that state mean little there."], "run_times": ["a search for a fragment's layers with the learned potential PET-MAD (244 atoms): 4,527 s on 16 vCPUs (AMD EPYC).", "anneals by molecular dynamics, and relaxations with a learned potential, and not DFT (148 atoms): 138 s on one shared H100.", "relaxations with a learned potential, and not DFT (148 atoms): 2 s on one shared H100.", "rev-vdW-DF2 relaxation of a slab in our DFT code, 4 runs (148 atoms): 525 to 856 s each on 16 vCPUs (AMD EPYC).", "rev-vdW-DF2 single point on a slab in our DFT code, with a search for lower electronic states, 4 runs (148 to 157 atoms): 71 to 922 s each on 16 vCPUs (AMD EPYC).", "a search for a fragment's poses with the learned potential PET-MAD (109 atoms): 677 s on 16 vCPUs (AMD EPYC).", "a search for a step's saddles with the learned potential PET-MAD, 2 runs (109 to 157 atoms): 2,238 to 2,504 s each on 16 vCPUs (AMD EPYC, Intel Xeon).", "a search for a fragment's poses among spectators with the learned potential PET-MAD (157 atoms): 765 s on 16 vCPUs (AMD EPYC).", "rev-vdW-DF2 search for a saddle and its ends in our DFT code, with the learned potential PET-MAD choosing the steps (157 atoms): 3,619 s on 16 vCPUs (Intel Xeon).", "r²SCAN+rVV10 single point on a slab in our DFT code, with a search for lower electronic states, 2 runs (148 to 157 atoms): 371 to 891 s each on 16 vCPUs (AMD EPYC, Intel Xeon).", "optB88-vdW single point on a slab in our DFT code, with a search for lower electronic states, 2 runs (148 to 157 atoms): 160 to 172 s each on 16 vCPUs (AMD EPYC, Intel Xeon).", "RPBE single point on a slab in our DFT code, with a search for lower electronic states, 2 runs (148 to 157 atoms): 97 to 199 s each on 16 vCPUs (AMD EPYC, Intel Xeon).", "rev-vdW-DF2 force constants of an adsorbate by finite differences in our DFT code, 2 runs (157 atoms): 1,501 to 1,671 s each on 16 vCPUs (AMD EPYC, Intel Xeon)."]}